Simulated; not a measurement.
{"material": "BiClTe on In₂Se₃-tet", "family": "stacked monolayers of unlike semiconductors", "design": {"first": "In2Se3-tet", "second": "BiClTe"}, "what": "The band offsets of one monolayer on another. The barrier for an electron is the second sheet's conduction edge less the first's, and for a hole the first's valence edge less the second's. Where a sheet's two faces are of different elements, the one named last faces the other sheet. A polar sheet's free structure may be given either way up. No sheet's stability was tested. Structures are Cartesian, in Å.", "method": "The programs are VASP 6.6.1 (our patched build r9) and our DFT code, both without spin polarisation. Each free sheet is relaxed in r²SCAN+rVV10 in VASP, within its structure type, after a rough relaxation in PBEsol. Its band edges against the vacuum are from HSE06 in VASP, plus a shift by spin–orbit coupling. Its r²SCAN edges, which are given for comparison, are also VASP's, without the coupling. For In₂Se₃-tet, the spin–orbit shift is from r²SCAN in VASP. The rise in the vacuum level across In₂Se₃-tet is from HSE06 in VASP, without the coupling. For BiClTe, the spin–orbit shift is the difference between HSE06's bands with and without the coupling, in our DFT code. That sheet's bands are then interpolated onto a finer k-mesh, with the help of r²SCAN's bands with the coupling, also from our DFT code. The rise in the vacuum level across BiClTe is from HSE06 in VASP, plus what the coupling adds to it in our DFT code's HSE06. A slightly strained common cell gives the spacing, the binding and the dipole that joining makes, which is added to the offsets. The stack is relaxed in r²SCAN+rVV10 in VASP, with no dipole correction, and then in our DFT code, with a dipole correction, to forces of 0.03 eV/Å. Its binding and dipole are from single points in r²SCAN+rVV10 in our DFT code, with a dipole correction and without spin–orbit coupling. The common cell stands for a twisted or incommensurate stack, on which the spacing and binding depend. The sheets' mixing of states and screening of each other are left out, as are excitons, and an alloy is one ordered cell. The check against measurements used only VASP, with spin–orbit shifts from r²SCAN, so the steps in our DFT code are untested against measurement.", "check_against_measurements": {"summary": "No barrier for electrons was scored against a measurement in this family. Five between dichalcogenides of Mo, W or Pt were missed by 0.07 eV on average (Baranowski 2017, Li 2021, Catanzaro 2023, Zhao 2024, Zhang 2025). The one that was found for another sheet, from MoS₂ into BN, is converted from two measurements for holes that disagree (Xing 2020, Huberich 2026), and the calculation is 1.3 eV under their mean. The barrier for holes failed its check, mostly through doubtful measurements that it missed by up to 2.8 eV, as from WSe₂ into SnS₂ (Zribi 2019). It was 0.4 to 0.5 eV too small into BN from three dichalcogenides (Ulstrup 2019, Sushko 2020, Magorrian 2022), and 0.4 too large from MoSe₂ into PbI₂ (Xiao 2020). From WS₂ into GaS it is 0.97 eV, against 0.58 for stoichiometric GaS and 0.92 for a sulphur-poor film (Lu 2021). The least change below is a guess from those misses. No binding energy was checked.", "properties": {"barrier for electrons": {"bar": "unchecked", "least_change_taken_as_resolved": "0.6 eV"}}, "failed": {"barrier for holes": "an error in a change of 1.12 eV, against a bar of 0.35 and 1.07 for predicting no change, mostly through three doubtful measurements among nine"}}, "caution": "Some of these results are doubtful; see the notes after them.", "first": {"name": "In2Se3-tet", "formula": "In2Se3", "structure_type": "the polar α form, whose octahedral In is nearer the other sheet for oct, and whose tetrahedral In for tet", "edges_against_the_facing_vacuum_eV": {"r2SCAN": {"valence": -5.31, "conduction": -4.104}, "HSE06": {"valence": -5.556, "conduction": -3.999}, "HSE06_with_spin_orbit_shift": {"valence": -5.501, "conduction": -3.997}}, "edges_in_this_cell's_zone": ["Γ", "Γ"], "gap_eV": 1.504, "least_direct_gap_eV": 1.504, "vacuum_rise_from_far_to_facing_side_eV": -1.433, "before_relaxing": {"symbols": ["Se", "In", "Se", "In", "Se"], "cell": [[4.0348, 0.0, 0.0], [-2.0174, 3.494239, 0.0], [0.0, 0.0, 20.217328]], "positions": [[0.0, 0.0, 7.0], [0.0, 2.329493, 8.199109], [0.0, 2.329493, 10.819109], [2.0174, 1.164746, 12.018218], [0.0, 0.0, 13.217328]]}, "relaxed": {"symbols": ["Se", "In", "Se", "In", "Se"], "cell": [[4.032916, 0.0, 0.0], [-2.016458, 3.492607, 0.0], [0.0, 0.0, 20.744168]], "positions": [[0.0, 0.0, 7.0], [-0.0, 2.328405, 8.237844], [-0.0, 2.328405, 10.748834], [2.016458, 1.164202, 12.42927], [0.0, 0.0, 13.744168]]}}, "second": {"name": "BiClTe", "formula": "BiTeCl", "structure_type": "octahedra, like CdI₂", "edges_against_the_facing_vacuum_eV": {"r2SCAN": {"valence": -6.131, "conduction": -3.958}, "HSE06": {"valence": -6.347, "conduction": -3.876}, "HSE06_with_spin_orbit_shift": {"valence": -5.883, "conduction": -4.546}}, "edges_in_this_cell's_zone": ["Γ", "Γ"], "gap_eV": 1.337, "least_direct_gap_eV": 1.337, "vacuum_rise_from_far_to_facing_side_eV": -1.3, "before_relaxing": {"symbols": ["Cl", "Bi", "Te"], "cell": [[3.7752, 0.0, 0.0], [-1.8876, 3.269419, 0.0], [0.0, 0.0, 17.550974]], "positions": [[0.0, 2.179613, 7.0], [0.0, 0.0, 8.489593], [1.8876, 1.089806, 10.550974]]}, "relaxed": {"symbols": ["Cl", "Bi", "Te"], "cell": [[4.247868, 0.0, 0.0], [-2.123934, 3.678762, 0.0], [0.0, 0.0, 17.38931]], "positions": [[-0.0, 2.452508, 7.0], [-0.0, 0.0, 8.623537], [2.123934, 1.226254, 10.38931]]}}, "alignment": "type II, with electrons in BiClTe and holes in In₂Se₃-tet, 0.94 eV apart", "barriers_from_first_into_second_eV": {"electron": -0.567, "hole": 0.4}, "stack": {"principal_strains": [[0.006, 0.006], [-0.0059, -0.0059]], "spacing_A": 3.564, "rigid_binding_meV_per_A2": 11.77, "rise_of_second_sheet_by_the_dipole_eV": -0.018, "before_relaxing": {"symbols": ["Se", "In", "Se", "In", "Se", "Se", "In", "Se", "In", "Se", "Se", "In", "Se", "In", "Se", "Se", "In", "Se", "In", "Se", "Se", "In", "Se", "In", "Se", "Se", "In", "Se", "In", "Se", "Se", "In", "Se", "In", "Se", "Se", "In", "Se", "In", "Se", "Se", "In", "Se", "In", "Se", "Se", "In", "Se", "In", "Se", "Se", "In", "Se", "In", "Se", "Se", "In", "Se", "In", "Se", "Se", "In", "Se", "In", "Se", "Cl", "Bi", "Te", "Cl", "Bi", "Te", "Cl", "Bi", "Te", "Cl", "Bi", "Te", "Cl", "Bi", "Te", "Cl", "Bi", "Te", "Cl", "Bi", "Te", "Cl", "Bi", "Te", "Cl", "Bi", "Te", "Cl", "Bi", "Te", "Cl", "Bi", "Te", "Cl", "Bi", "Te"], "cell": [[14.628225, 0.0, 0.0], [-7.31411, 12.668414, 0.0], [0.0, 0.0, 27.562478]], "positions": [[-3.375742, 11.693921, 13.744168], [-1.68787, 10.069765, 12.506324], [-1.68787, 10.069765, 9.995334], [-3.938367, 9.420103, 8.314898], [-3.375742, 11.693921, 7.0], [0.562626, 10.719428, 13.744168], [2.250498, 9.095272, 12.506324], [2.250498, 9.095272, 9.995334], [1e-06, 8.44561, 8.314898], [0.562626, 10.719428, 7.0], [4.500994, 9.744934, 13.744168], [6.188866, 8.120778, 12.506324], [6.188866, 8.120778, 9.995334], [3.938369, 7.471116, 8.314898], [4.500994, 9.744934, 7.0], [8.439362, 8.770441, 13.744168], [10.127234, 7.146285, 12.506324], [10.127234, 7.146285, 9.995334], [7.876737, 6.496623, 8.314898], [8.439362, 8.770441, 7.0], [-2.250495, 7.795947, 13.744168], [-0.562623, 6.171791, 12.506324], [-0.562623, 6.171791, 9.995334], [-2.81312, 5.52213, 8.314898], [-2.250495, 7.795947, 7.0], [1.687873, 6.821454, 13.744168], [3.375745, 5.197298, 12.506324], [3.375745, 5.197298, 9.995334], [1.125248, 4.547636, 8.314898], [1.687873, 6.821454, 7.0], [5.626241, 5.846961, 13.744168], [7.314113, 4.222805, 12.506324], [7.314113, 4.222805, 9.995334], [5.063616, 3.573143, 8.314898], [5.626241, 5.846961, 7.0], [9.564609, 4.872467, 13.744168], [11.252481, 3.248311, 12.506324], [11.252481, 3.248311, 9.995334], [9.001984, 2.598649, 8.314898], [9.564609, 4.872467, 7.0], [-1.125247, 3.897974, 13.744168], [0.562625, 2.273818, 12.506324], [0.562625, 2.273818, 9.995334], [12.940352, 1.624156, 8.314898], [-1.125247, 3.897974, 7.0], [2.813121, 2.92348, 13.744168], [4.500993, 1.299324, 12.506324], [4.500993, 1.299324, 9.995334], [2.250496, 0.649663, 8.314898], [2.813121, 2.92348, 7.0], [6.751489, 1.948987, 13.744168], [8.439361, 0.324831, 12.506324], [8.439361, 0.324831, 9.995334], [-1.125246, 12.343584, 8.314898], [6.751489, 1.948987, 7.0], [10.689857, 0.974493, 13.744168], [5.063618, 12.018752, 12.506324], [5.063618, 12.018752, 9.995334], [2.813122, 11.36909, 8.314898], [10.689857, 0.974493, 7.0], [0.0, 0.0, 13.744168], [-5.626238, 11.044259, 12.506324], [-5.626238, 11.044259, 9.995334], [6.75149, 10.394597, 8.314898], [0.0, 0.0, 7.0], [10.06215, 0.17, 20.562478], [11.281169, 2.281402, 18.938941], [8.843131, 2.281402, 17.173168], [6.405094, 6.504207, 20.562478], [7.624114, 8.61561, 18.938941], [5.186076, 8.61561, 17.173168], [6.405094, 2.281402, 20.562478], [7.624113, 4.392805, 18.938941], [5.186075, 4.392805, 17.173168], [-0.909017, 10.727012, 20.562478], [7.624112, 0.17, 18.938941], [5.186075, 0.17, 17.173168], [2.748039, 8.61561, 20.562478], [3.967058, 10.727012, 18.938941], [1.52902, 10.727012, 17.173168], [2.748038, 4.392805, 20.562478], [3.967057, 6.504207, 18.938941], [1.52902, 6.504207, 17.173168], [2.748037, 0.17, 20.562478], [3.967056, 2.281402, 18.938941], [1.529019, 2.281402, 17.173168], [-0.909018, 6.504207, 20.562478], [0.310001, 8.61561, 18.938941], [-2.128036, 8.61561, 17.173168], [-0.909018, 2.281402, 20.562478], [0.310001, 4.392805, 18.938941], [-2.128037, 4.392805, 17.173168], [6.405095, 10.727012, 20.562478], [0.31, 0.17, 18.938941], [12.500187, 0.17, 17.173168], [-4.566074, 8.61561, 20.562478], [-3.347055, 10.727012, 18.938941], [-5.785092, 10.727012, 17.173168], [10.06215, 4.392805, 20.562478], [-3.347055, 6.504207, 18.938941], [8.843132, 6.504207, 17.173168]]}, "relaxed": {"symbols": ["Se", "In", "Se", "In", "Se", "Se", "In", "Se", "In", "Se", "Se", "In", "Se", "In", "Se", "Se", "In", "Se", "In", "Se", "Se", "In", "Se", "In", "Se", "Se", "In", "Se", "In", "Se", "Se", "In", "Se", "In", "Se", "Se", "In", "Se", "In", "Se", "Se", "In", "Se", "In", "Se", "Se", "In", "Se", "In", "Se", "Se", "In", "Se", "In", "Se", "Se", "In", "Se", "In", "Se", "Se", "In", "Se", "In", "Se", "Cl", "Bi", "Te", "Cl", "Bi", "Te", "Cl", "Bi", "Te", "Cl", "Bi", "Te", "Cl", "Bi", "Te", "Cl", "Bi", "Te", "Cl", "Bi", "Te", "Cl", "Bi", "Te", "Cl", "Bi", "Te", "Cl", "Bi", "Te", "Cl", "Bi", "Te", "Cl", "Bi", "Te"], "cell": [[14.628225, 0.0, 0.0], [-7.31411, 12.668414, 0.0], [0.0, 0.0, 27.776249]], "positions": [[-3.385779, 11.673355, 13.759439], [-1.718468, 10.057391, 12.496663], [-1.692968, 10.061924, 9.988519], [-3.940506, 9.425943, 8.336435], [-3.383945, 11.705026, 7.045401], [0.529337, 10.714404, 13.712612], [2.243189, 9.125867, 12.4784], [2.243552, 9.099619, 9.970989], [-0.002614, 8.44813, 8.281673], [0.555219, 10.741252, 7.024884], [4.475405, 9.772096, 13.736568], [6.180542, 8.145799, 12.528996], [6.183813, 8.129068, 10.019225], [3.944841, 7.476227, 8.312898], [4.512237, 9.75662, 7.03376], [8.431052, 8.761407, 13.771082], [10.100356, 7.126372, 12.525916], [10.12821, 7.14268, 10.016221], [7.884207, 6.501367, 8.363455], [8.4376, 8.770469, 7.049306], [-2.250823, 7.764002, 13.70146], [-0.557353, 6.156628, 12.469074], [-0.557157, 6.171834, 9.961996], [-2.81265, 5.517313, 8.323985], [-2.267322, 7.794007, 7.017379], [1.691251, 6.839431, 13.675085], [3.400838, 5.203197, 12.500419], [3.37597, 5.206745, 9.991983], [1.124635, 4.546258, 8.302669], [1.697459, 6.820968, 7.003368], [5.627282, 5.875717, 13.756663], [7.314523, 4.222793, 12.560151], [7.313215, 4.226254, 10.048451], [5.064077, 3.579206, 8.358413], [5.6446, 5.845068, 7.047431], [9.575636, 4.857627, 13.778802], [11.259642, 3.242066, 12.537721], [11.258761, 3.248628, 10.027275], [9.000546, 2.596553, 8.376482], [9.555426, 4.862875, 7.057112], [-1.091762, 3.893193, 13.721523], [0.595738, 2.259572, 12.520567], [0.570853, 2.276577, 10.011237], [12.938791, 1.615446, 8.353067], [-1.132761, 3.880314, 7.028663], [2.838159, 2.941332, 13.747811], [4.510004, 1.286319, 12.544345], [4.50028, 1.298699, 10.033615], [2.244268, 0.652705, 8.355567], [2.825011, 2.917007, 7.040115], [6.742939, 1.951044, 13.792245], [8.429451, 0.343034, 12.540503], [8.434609, 0.323545, 10.029939], [-1.134407, 12.350242, 8.349122], [6.752941, 1.957904, 7.063329], [10.682137, 0.978636, 13.776614], [5.067564, 12.047618, 12.536128], [5.061901, 12.024174, 10.025928], [2.811587, 11.3687, 8.332197], [10.683033, 0.980333, 7.054521], [0.007962, 0.006496, 13.775637], [-5.639357, 11.03492, 12.540275], [-5.628564, 11.042708, 10.029916], [6.756135, 10.396961, 8.356288], [-0.000528, -0.002203, 7.049584], [10.060765, 0.173802, 20.693882], [11.266775, 2.269472, 19.044027], [8.854894, 2.272016, 17.228234], [6.458469, 6.471657, 20.69382], [7.641143, 8.613766, 19.072867], [5.187307, 8.586156, 17.3229], [6.416173, 2.298586, 20.664858], [7.628806, 4.385378, 19.006002], [5.152691, 4.385713, 17.272778], [-0.908662, 10.798467, 20.73009], [7.633436, 0.183425, 19.044158], [5.187828, 0.166144, 17.279383], [2.802142, 8.602796, 20.753411], [3.989351, 10.71429, 19.102672], [1.55241, 10.682388, 17.346003], [2.755395, 4.354524, 20.730566], [3.984882, 6.480783, 19.114906], [1.507842, 6.500838, 17.402092], [2.732413, 0.193052, 20.71997], [3.960976, 2.27688, 19.058775], [1.489355, 2.290698, 17.318726], [-0.945046, 6.495478, 20.760518], [0.317843, 8.623769, 19.17703], [-2.093624, 8.635761, 17.37074], [-0.961076, 2.237222, 20.723772], [0.288345, 4.375684, 19.143146], [-2.12693, 4.421209, 17.328697], [6.43406, 10.709666, 20.728639], [0.301078, 0.160152, 19.08417], [12.504356, 0.143782, 17.288756], [-4.568784, 8.646055, 20.725166], [-3.347316, 10.753729, 19.097498], [-5.773103, 10.735985, 17.296004], [10.028317, 4.369549, 20.678027], [-3.3607, 6.513116, 19.1031], [8.861745, 6.530419, 17.2703]]}}, "notes_on_the_results": {"warnings": ["One barrier is too near zero for this method to settle the type of alignment."]}, "run_times": ["HSE06 bands of a free sheet in our DFT code, on 12×12 k-points (3 atoms): 20 s on 16 vCPUs (Intel Xeon).", "HSE06 bands of a free sheet with spin–orbit coupling in our DFT code, on 12×12 k-points (3 atoms): 348 s on 16 vCPUs (Intel Xeon).", "r²SCAN bands of a free sheet with spin–orbit coupling in our DFT code, on 24×24 k-points (3 atoms): 67 s on 16 vCPUs (AMD EPYC).", "relaxation in r²SCAN+rVV10, in our DFT code (101 atoms): 98 s on 16 vCPUs (AMD EPYC).", "single point in r²SCAN+rVV10, in our DFT code, 3 runs (36 to 101 atoms): 30 to 47 s each on 16 vCPUs (AMD EPYC, Intel Xeon)."]}